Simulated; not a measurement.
{"formula": "Ca2AuGe3", "space_group": "Fmmm", "property": "relaxed structure and formation energy", "method": {"name": "r²SCAN", "program": "our DFT code", "known_error": "On alloys and other crystals with few anions or none in our tests, it missed measured formation enthalpies by 0.05 eV per atom and volumes by 1.5% on average. Its competing phases and elements may have used any of our builds. Put on one zero, their energies agreed within 0.13 meV per atom in nine of ten, but about one magnetic run in fifty ended in another state."}, "notes": ["A learned potential took the relaxation's first steps, and DFT finished it. No distortion of lower symmetry was looked for, except any that an order of spins or orbitals brings, so the crystal may be unstable against one.", "The values with spin–orbit coupling rest on a further run, with no atom moved. All the others leave it out. In our tests on six compounds, our DFT code and VASP differed by 0.01 eV per atom on average in the coupling's effect on the formation energy.", "The hull is built from a list of measured and predicted phases of these elements, in the same method. Most of those were relaxed by a learned potential and then loosely by DFT, which in a few left the potential's cell as it was.", "In our tests the cohesive energies of 22 transition metals missed by 0.4 eV per atom on average, and a compound carries its elements' errors in proportion.", "The states at the Fermi level are averaged over about 0.1 eV.", "A label such as Ca1 counts that element's sites, in the structure's order.", "The formation energy is relative to fcc Ca, fcc Au and diamond Ge."], "values": {"formation_energy_eV_per_atom": -0.67, "energy_above_hull_meV_per_atom": 4, "cohesive_energy_eV_per_atom": 3.87, "band_gap_eV": 0.0, "states_at_fermi_level_per_eV_per_atom": 0.13, "unenhanced_sommerfeld_coefficient_mJ_per_K2_per_mol_of_atoms": 0.32, "density_g_per_cm3": 6.06, "volume_Å3_per_atom": 22.6, "magnetic_order": "none", "formation_energy_with_spin_orbit_eV_per_atom": -0.68, "band_gap_with_spin_orbit_eV": 0.0, "states_at_fermi_level_with_spin_orbit_per_eV_per_atom": 0.14, "dimensions_of_bonding": 3, "is_polar": false, "nearest_neighbours_Å": {"Ge–Ge": 2.42, "Au–Ge": 2.47, "Ca–Ge": 3.25, "Ca–Au": 3.28}, "neighbours": {"Ca1": "4 Au at 3.28 Å and 8 Ge at 3.29 Å", "Ca2": "10 Ge (6 at 3.25 and 4 at 3.29 Å) and 2 Au at 3.28 Å", "Au": "3 Ge (2 at 2.47 and 1 at 2.48 Å) and 6 Ca at 3.28 Å", "Ge1": "2 Ge at 2.43 Å, 1 Au at 2.48 Å and 6 Ca (2 at 3.25 and 4 at 3.29 Å)", "Ge2": "2 Ge at 2.42 and 2.43 Å, 1 Au at 2.47 Å and 6 Ca (2 at 3.25 and 4 at 3.29 Å)"}, "lowest_mixture_of_other_formulas": [{"formula": "CaGe2", "space_group": "R-3m", "share_of_atoms": 0.5, "formation_energy_eV_per_atom": -0.56, "structure_is_from": "the Materials Project"}, {"formula": "CaAuGe", "space_group": "Pnma", "share_of_atoms": 0.5, "formation_energy_eV_per_atom": -0.788, "structure_is_from": "the Materials Project"}], "energy_above_that_mixture_meV_per_atom": 4}, "structure": {"cell": {"a": 8.482, "b": 8.706, "c": 14.692}, "sites": [["Ca", "8f", 0.25, 0.25, 0.25], ["Ca", "8h", 0, 0.2491, 0], ["Au", "8i", 0, 0, 0.3334], ["Ge", "8i", 0, 0, 0.1649], ["Ge", "16n", 0.2479, 0, 0.0823]], "relaxed_in": "r²SCAN", "before_relaxation": {"source": "a calculated one from the Alexandria database", "space_group": "Fmmm", "cell": {"a": 8.6, "b": 8.703, "c": 14.884}, "sites": [["Ca", "8f", 0.25, 0.25, 0.25], ["Ca", "8h", 0, 0.2485, 0], ["Au", "8i", 0, 0, 0.3334], ["Ge", "8i", 0, 0, 0.1647], ["Ge", "16n", 0.2479, 0, 0.0823]]}}, "notes_on_the_results": {"notes": ["Another structure of this formula, one from Alexandria in space group Fddd, lies 1 meV per atom above the crystal, which counts as a tie, and has nearly the same volume.", "No moments survive from a start with parallel spins.", "Its electrons could fill whole bands, but these overlap the next by at least 1.31 eV."]}, "run_times": {"relaxation_and_ground_state": ["The learned potential PET-MAD, first guess at the structure, which DFT may not use (12 atoms): 10 s on 4 vCPUs (AMD EPYC).", "Our DFT code, r²SCAN single point, 3 runs (12 atoms): from 19 s (128 k-points, light settings) to 34 s (128 k-points, spin-polarised, light settings) on 4 vCPUs (Intel Xeon), summing to 73 s.", "Our DFT code, r²SCAN single point (12 atoms, 360 k-points): 13 s on 16 vCPUs (AMD EPYC).", "Our DFT code, r²SCAN relaxation (12 atoms, 147 k-points, 5 steps): 17 s on 16 vCPUs (Intel Xeon).", "Our DFT code, r²SCAN single point with band energies (12 atoms, 192 k-points, bands at 160 k-points): 20 s on 16 vCPUs (Intel Xeon).", "Our DFT code, r²SCAN single point with density of states (12 atoms, 75 k-points, 600-point k-mesh for the density of states): 8 s on 16 vCPUs (AMD EPYC).", "Our DFT code, r²SCAN+SOC single point with density of states (12 atoms, 75 k-points, 600-point k-mesh for the density of states): 24 s on 16 vCPUs (AMD EPYC).", "Together these used 27 vCPU-minutes."]}}